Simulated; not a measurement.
{"formula": "Ra2B5O9I", "space_group": "Pnn2", "property": "point defect", "of": {"defect": "Si on B's site", "site": ["B", "4c", 0.1763, 0.2963, 0.5]}, "method": {"name": "r²SCAN supercell at one k-point, searched from several starting structures in PBEsol, corrected for its size, and set against HSE06's band edges", "program": "VASP 6.6.1, with our DFT code for the band edges and the permittivity, and pydefect 0.10.1 for the correction", "known_error": "Twenty donors' levels were 0.15 eV from measured ones on average, but the seven deeper than 0.1 eV were 0.4 off and the worst 1.4; formation energies were 0.5 eV off for Schottky and Frenkel pairs, nearly all in halides, and a like calculation of neutral oxygen vacancies was 0.8 eV off."}, "notes": ["The remaining notes are on the crystal's structure and ground state.", "Nearly all the compounds of Ra from which the hull is built are copies of like elements' compounds, so a missing competing phase is likelier than usual.", "The gap in r²SCAN is typically 20 to 30% too narrow, by our tests.", "With spin–orbit coupling a gap in r²SCAN is usually too narrow, so it needn't be nearer the real one than the gap without."], "caution": "Some of these results are doubtful; see the notes after them.", "structure": {"cell": {"a": 12.027, "b": 11.881, "c": 6.745}, "sites": [["Ra", "4c", 0.0218, 0.2125, 0], ["Ra", "4c", 0.2235, 0.5451, 0.1549], ["B", "4c", 0.0477, 0.7324, 0.4697], ["B", "4c", 0.1763, 0.2963, 0.5], ["B", "4c", 0.216, 0.7156, 0.6782], ["B", "4c", 0.232, 0.8121, 0.3431], ["B", "4c", 0.2571, 0.9851, 0.1334], ["O", "4c", 0.062, 0.2763, 0.418], ["O", "4c", 0.0923, 0.7193, 0.654], ["O", "4c", 0.1212, 0.7542, 0.3134], ["O", "4c", 0.1851, 0.2625, 0.7092], ["O", "4c", 0.1997, 0.4193, 0.4837], ["O", "4c", 0.2168, 0.9342, 0.3009], ["O", "4c", 0.2417, 0.7301, 0.8853], ["O", "4c", 0.2432, 0.0989, 0.0977], ["O", "4c", 0.2326, 0.3, 0.0496], ["I", "2a", 0, 0, 0.6393], ["I", "2b", 0, 0.5, -0.1325]], "relaxed_in": "r²SCAN", "starting_structure": "a guess, made by putting other elements into a known structure and scaling its cell"}, "values": {"host_band_gap_eV": 5.35, "stable_charges": [1, 0], "further_charges_may_be_stable": true, "transition_levels": [{"charges": "+1/0", "above_valence_band_eV": null, "below_conduction_band_eV": null}], "formation_energy_with_fermi_level_at_valence_band_top_eV": {"+1": -2.58, "0": null, "-1": 7.0}, "formation_energy_with_fermi_level_in_mid_gap_eV": 0.09, "growth_for_these_energies": {"favours_the_defect": "most", "chemical_potentials_from_elements_at_0_K_eV": {"Si": -0.97, "B": -0.16}, "in_equilibrium_with": ["the phases into which the crystal would decompose, in its place", "solid Ra₂B₁₀O₁₇ (structure by analogy)", "solid RaB₂O₄ (structure by analogy)", "solid B₆O from the Materials Project", "solid Ra₃Si₂B₆O₁₆ (structure by analogy)"]}, "unpaired_electrons": {"+1": 0, "0": 1}}, "ground_state": {"method": "r²SCAN", "program": "our DFT code", "energy_above_hull_meV_per_atom": 8, "magnetic_order": "none"}, "notes_on_the_results": {"notes": ["Charges from +1 to −1 were calculated, in a supercell of 136 atoms whose images lie 13.5 Å apart. There, at one mean-value k-point, away from Γ, VASP relaxed 14 defect structures with PBEsol, and then, with r²SCAN, the best at each charge that the defect held. A relaxation stops, often at its first step in the second functional, once it is predicted to gain under 4 meV more in the first or 8 meV in the second, and that gain is counted. One that runs out of steps may have up to 50 meV left. The size correction (after Kumagai and Oba) uses a static permittivity of 6.8 to 7.4 by axis. Of three sites it is on the one that is lowest at a charge of +1, by 0.47 and 1.50 eV in PBEsol. Its other charges were started only there, and on another site its levels may differ. Of the five sites that B has, only three were calculated.", "Aligned by the mean electrostatic potential, HSE06's valence-band top lies 0.50 eV below r²SCAN's, and its conduction-band bottom 0.17 eV above r²SCAN's, whose gap is 4.68 eV with the supercell's settings. These values leave out spin–orbit coupling, which narrows the ground state's gap by 0.15 eV. Unless it is said below, a deep level stays put while those edges move, so its depth changes by that edge's shift.", "It isn't known whether the defect can turn negative.", "At a charge of +1, it has 4 O at 1.62 Å, where B had 4 O at 1.47 to 1.50 Å. At a charge of 0 the defect has the localised electron. 37% of its orbital is on one B, with 40% in all on three O nearby. The B's 3 bonds to O, of 1.35 to 1.41 Å, lengthen by between 0.06 and 0.09 Å. The B moves 0.36 Å out of the plane of those three.", "At a charge of −1 it or the atoms near it can rearrange, but the best such structure that was found misses being stable by 0.01 eV where it comes nearest: it has 3 O at 1.71 to 1.74 Å, where B had 4 O at 1.47 to 1.50 Å (of which 1 O is now 2.96 Å away), and lies 0.3 Å off the site, and one O atom has moved 1.9 Å away from the defect's site.", "These energies put the crystal 8 meV per atom above its competing phases of other formulas, which is within the functional's error, so it is taken as level with them, which narrows the chemical potentials' range or fixes them.", "The following capture's numbers are only for information, and aren't settled, since the energy of one of its two charges isn't. At a charge of 0 the defect can capture a hole from the valence-band top, which frees 4.23 eV. The atoms then move, by 5.9 amu^½ Å in mass-weighted distance, and give 2.19 eV to phonons, so the emission peaks at 2.03 eV. Of that relaxation, 0.28 eV is the correction for the cell's size, mostly for the ions' polarisation beyond it. The motion and its forces are only those within the cell. By the forces that set off that motion, the phonons' mean energy is 93 meV, and so the Huang–Rhys factor is 23. That makes the band 1.07 eV wide at half its height in the cold, and 1.09 eV at 300 K. The two states' parabolas cross 0.47 eV up, which is the classical barrier to capture without light. Any error in HSE06's gap passes into these energies.", "At a charge of 0 the electron is loosely trapped. In our tests such ones came out up to 1.1 eV deeper than in HSE06, so that charge's energy and levels aren't settled.", "These numbers aren't settled, and are only for information. With the Fermi level at the valence-band top, the formation energy came out at 1.65 eV at a charge of 0. A localised carrier's energy is from an orbital of the distorted cell without it, and moves with its band edge from r²SCAN to HSE06. Counted from the valence-band top, the runs put the level (+1/0) at 4.23 eV.", "I₂ and O₂ are taken as no richer than at 1000 K and 1 bar, and all else is at 0 K. With the Fermi level less than 2.58 eV above the valence-band top its energy is below zero, so it would form until it had pushed the Fermi level back.", "Only the nearest neighbours are listed, so longer bonds may be left out. HSE06 often makes so wide a gap too narrow, by a few tenths of an eV or, in the widest, by over 2 eV, so levels may lie further from one edge or both than is given, and one just inside the true gap may be missed. The edges' error also passes into the formation energies of charged states, and of those with a shallow or localised carrier.", "The remaining notes are on the crystal's structure and ground state.", "The crystal's relaxation moved far from the starting structure.", "The ground state's band edges weren't searched for again with spin–orbit coupling, so its gap with that may be too wide."]}, "run_times": {"this_property": ["Our DFT code, r²SCAN single point (68 atoms, 12 k-points): 42 s on 16 vCPUs (Intel Xeon).", "Our DFT code, HSE06 single point with band energies (68 atoms, 4 k-points, bands at 1 k-point): 6.4 min on 32 vCPUs (Intel Xeon).", "Our DFT code, r²SCAN single point with band energies (68 atoms, 45 k-points, bands at 4 k-points): 2.2 min on 16 vCPUs (Intel Xeon).", "Our DFT code, r²SCAN DFPT Γ-point phonons, permittivity and Born charges with their ground state (68 atoms, 12 k-points, 96-point k-mesh for the field's response in a reduced basis): 90 min on 32 vCPUs (Intel Xeon).", "pydefect, finite-size charge corrections, 20 runs: 2 to 4 s each on 4 vCPUs, summing to 47 s.", "Its runs, timed or not, include those on the perfect crystal, and any on an element, but not those behind its hull of competing phases."]}}